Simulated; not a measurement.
{"formula": "CuIn2AsTe2", "space_group": "I-4m2", "property": "surface energy and band edges", "of": {"face": "(1 0 1)", "terminations": ["Te, with In at 0.41 Å beneath it as cut", "In, with As at 0.34 Å beneath it as cut"]}, "method": {"name": "r²SCAN+rVV10 on a slab", "program": "dft"}, "notes": ["The cut breaks 2.4 Cu–Te (2.57 Å), 2.4 In–As (2.64 Å) and 2.4 In–Te (2.81 Å) bonds per nm², for the two new faces together.", "The slab's two sides differ, so its energy and stress are their means, and any pair of numbers is in the order of the terminations.", "The slab is bare and stoichiometric. A learned potential (PET-OMat) chose its cut.", "The values leave out spin–orbit coupling.", "The remaining notes are on the crystal's structure and ground state.", "r²SCAN+rVV10 puts Cu's and Ag's filled d levels too high, so such a compound's gap is typically 0.6 to 1.1 eV too narrow, and can close.", "With spin–orbit coupling a gap in r²SCAN+rVV10 is usually too narrow, so it needn't be nearer the real one than the gap without."], "caution": "Some of these results are doubtful; see the notes after them.", "values": {"mean_surface_energy_J_per_m2": null, "ionisation_energy_eV": null, "electron_affinity_eV": null}, "structure": {"cell": {"a": 4.356, "c": 18.507}, "sites": [["Cu", "2a", 0, 0, 0], ["In", "4e", 0, 0, 0.3309], ["As", "2c", 0, 0.5, 0.25], ["Te", "4f", 0, 0.5, 0.5735]], "relaxed_in": "r²SCAN+rVV10", "starting_structure": "a calculated one, made by putting other elements into a structure from the Materials Project or the Crystallography Open Database and relaxing it with the learned potential PET-OMat", "slab": {"atoms": 36, "thickness_A": 25.4, "surface_cell": {"a": 4.36, "b": 9.75, "gamma": 102.9}}}, "ground_state": {"method": "r²SCAN+rVV10", "program": "dft", "energy_above_hull_meV_per_atom": 2, "magnetic_order": "none"}, "notes_on_the_results": {"notes": ["As cut, the slab seems to have an electric field inside, from a polar cut or from charge that passes between its sides, and it wasn't relaxed. Another termination of this face needn't have one. Such a field tilts a slab's levels, and makes its energy depend on its thickness. So its figures are unreliable, and none is given as a value."], "on_the_method": {"known_error": "None applies, since it gives no value."}}, "run_times": {"this_property": ["The learned potential PET-OMat, first guess at the structure, which DFT may not use (6 atoms): 11 s on 4 vCPUs (Intel Xeon).", "The learned potential PET-OMat, screening and relaxations of candidate slabs, 4 runs (at most 128 atoms): from 39 s (1 face) to 3.5 min (13 faces) on 16 vCPUs (AMD EPYC), summing to 5.7 min.", "r²SCAN+rVV10 relaxation in a fixed cell, 6 runs (cell with vacuum): from 20 s (24 atoms, 16 k-points, 4 steps) to 1.9 min (48 atoms, 12 k-points, 5 steps) on 16 vCPUs (AMD EPYC), summing to 5.7 min.", "r²SCAN+rVV10 single point, 11 runs (cell with vacuum): from 10 s (24 atoms, 25 k-points) to 2.6 min (36 atoms, 78 k-points) on 16 vCPUs (AMD EPYC), summing to 11 min.", "r²SCAN+rVV10 single point, 7 runs: from 22 s (12 atoms, 100 k-points) to 3.0 min (6 atoms, 1,248 k-points) on 4 vCPUs, summing to 6.4 min.", "r²SCAN+rVV10 single point with band energies, 3 runs (cell with vacuum): from 49 s (36 atoms, 25 k-points, bands at 16 k-points) to 2.1 min (48 atoms, 14 k-points, bands at 15 k-points) on 16 vCPUs (AMD EPYC), summing to 4.8 min.", "r²SCAN+rVV10 single point with band energies, 2 runs (6 atoms, bands at 1 k-point): 12 s (72 k-points) and 14 s (147 k-points) on 4 vCPUs (AMD EPYC).", "HSE06 single point with band energies, 2 runs (6 atoms, 72 k-points): 20 s (bands at 1 k-point) and 32 s (bands at 3 k-points) on 16 vCPUs.", "HSE06 single point, 4 runs: from 14 s (6 atoms, 72 k-points) to 80 min (30 atoms, 6 k-points, cell with vacuum) on 16 vCPUs, summing to 1.7 h.", "Together these used 34 vCPU-hours.", "These runs were for 5 cuts of its faces together."]}}